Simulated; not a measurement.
{"formula": "Mg2HgZn2Se5", "space_group": "I-4m2", "property": "large polarons", "method": {"name": "r²SCAN+rVV10, by Fröhlich's model and Feynman's solution of it, from the band masses, the Born charges and the vibrations at Γ, with the response to a field in r²SCAN", "program": "dft", "known_error": "In our tests on six simple semiconductors and halides, the electrons' coupling lay within 20% of the value that follows from measurements in five (listed by Devreese, arXiv:cond-mat/0004497) and was half of it in CuCl (whose measured phonon we took from memory), and holes, edges of d or f bands and compounds of Pb, Bi or Po weren't tested."}, "notes": ["Spin–orbit coupling is left out. Where an edge is made of the levels of Hg or Se, other than s levels, it can change that carrier's mass severalfold, and the other values change with the mass.", "Masses are in electron masses, at the polar phonons' energy from each band edge, and α is the Fröhlich coupling. The model leaves out short-range forces, which can trap a carrier whatever its α.", "The remaining notes are on the crystal's structure and ground state.", "The gap in r²SCAN+rVV10 is typically 20 to 30% too narrow, by our tests."], "caution": "Some of these results are doubtful; see the notes after them.", "structure": {"cell": {"a": 4.123, "c": 29.506}, "sites": [["Mg", "4e", 0, 0, 0.1987], ["Hg", "2a", 0, 0, 0], ["Zn", "4e", 0, 0, 0.3985], ["Se", "2c", 0, 0.5, 0.25], ["Se", "4f", 0, 0.5, 0.0562], ["Se", "4f", 0, 0.5, 0.6475]], "relaxed_in": "r²SCAN+rVV10", "starting_structure": "a calculated one, made by putting other elements into a structure from the Materials Project or the Crystallography Open Database and relaxing it with the learned potential PET-OMat"}, "values": {"electron_frohlich_coupling": null, "electron_polaron_binding_meV": null, "electron_polaron_mass_m_e": null, "hole_frohlich_coupling": null, "hole_polaron_binding_meV": null, "hole_polaron_mass_m_e": null, "mean_longitudinal_polar_phonon_meV": null}, "ground_state": {"method": "r²SCAN+rVV10", "program": "dft", "energy_above_hull_meV_per_atom": 29, "magnetic_order": "none"}, "notes_on_the_results": {"notes": ["A polar vibration is so soft that the coupling depends on small errors in the forces. The lowest polar one lies at 24 cm⁻¹, and its kinetic energy is 55% Hg, 28% Se and 13% Zn. Adding (2.5 meV)² to the square of each vibration's energy changes the coupling by more than our limit of 8%.", "ε∞ is 6.04 and ε₀ is 10.6, and 1/ε∞ − 1/ε₀, as a mean over directions, is 0.0706. The longitudinal polar modes that screen most lie between 3 and 42 meV. One mean stands for them only roughly. Of all this, only ε∞ counts as a value.", "Electrons, at Γ: the conductivity mass is 0.15, and α uses ⟨√m⟩² = 0.15. Summed over the polar modes, α is 0.79, and with a mean phonon of 20 meV the length √(ħ/2mω) is 35.6 Å. The polaron is bound by 16.0 meV, and its mass is 0.17. None of these numbers for the electrons counts as a value, since they rest on that soft vibration.", "Holes, at Γ: the conductivity mass is 0.68, and α uses ⟨√m⟩² = 0.88, over 2 bands. Summed over the polar modes, α is 1.86, and with a mean phonon of 21 meV the length √(ħ/2mω) is 14.4 Å. The polaron is bound by 39.4 meV, and its mass is 1.1. With the band's anisotropy, the coupling is taken to add to the polaron's mass as α = 2.43 would in a round band. The bands' mixing, which is left out, would make the polaron heavier. By direction and band, the masses run from about 0.15 to 4.4 or more, so one mass stands for them only roughly. None of these numbers for the holes counts as a value, since they rest on that soft vibration.", "With so narrow a calculated gap, ε∞ and a light band's mass can be far off, and the polarons' values with them."]}, "run_times": {"this_property": ["r²SCAN+rVV10 finite-difference Γ-point phonons with their ground state (10 atoms, 128 k-points): 8 s on one H100 GPU.", "r²SCAN DFPT permittivity and Born charges with their ground state (10 atoms, 128 k-points, further k-points of its own for the field's response): 5 s on one H100 GPU.", "r²SCAN+rVV10 single point with band energies (10 atoms, 49 k-points, bands at 49 k-points): 20 s on 4 vCPUs (AMD EPYC).", "Together these used 80 vCPU-seconds and 13 s of an H100."]}}